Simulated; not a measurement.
{"formula": "Pa2Se4Cl", "space_group": "Ima2", "property": "plasma frequency and Fermi velocity", "method": {"name": "r²SCAN+rVV10", "program": "The DFT code and BoltzTraP2 26.3.1", "known_error": "In our tests on 28 metals, its plasma frequencies missed the measured ones by 13% in the median and were mostly too high, most of all in the magnets Fe and FeSn, at 1.7 and 2.6 times the measured."}, "notes": ["BoltzTraP2 interpolated the bands from 258 irreducible k-points. The sums over the Fermi surface are at 300 K, without spin–orbit coupling. The plasma frequency is Drude's, unscreened. All electrons are taken to have one mean free path λ, which isn't calculated. Correlations that make electrons heavier are left out.", "In reality an actinide's 5f bands are much changed by spin–orbit coupling and by correlation, which are left out, so these figures are only a rough guide wherever those bands reach the Fermi level.", "These are the figures of the magnetic order that is given, and can change much with that order.", "The remaining notes are on the crystal's structure and ground state.", "Few compounds of Pa have been made, so a missing competing phase is likelier than usual.", "A partly filled 5f shell has several states in r²SCAN, and a calculation can end in one that is up to 0.1 eV per atom above the lowest, with another gap and another ranking of the magnetic orders.", "r²SCAN puts the filled 5f levels of protactinium too high and the empty ones too low, which can close a gap, and then makes its magnetic order unreliable.", "r²SCAN+rVV10 can give a metal moments that are too large, or that the real one lacks, and can choose the wrong order."], "caution": "Some of these results are doubtful; see the notes after them.", "values": {"plasma_frequency_eV": 0.33, "rms_fermi_velocity_1e5_m_per_s": 0.78, "resistivity_times_mean_free_path_1e-16_ohm_m2": 400, "lowest_plasma_frequency_eV": 0.21, "highest_plasma_frequency_eV": 0.45, "resistivity_times_mean_free_path_along_best_axis_1e-16_ohm_m2": 274, "resistivity_times_mean_free_path_along_worst_axis_1e-16_ohm_m2": 771, "spin_polarisation_of_current_percent": 100}, "structure": {"cell": {"a": 7.756, "b": 14.035, "c": 7.198}, "sites": [["Pa", "4a", 0, 0, 0], ["Pa", "4b", 0.25, 0.1972, 0.4105], ["Se", "4b", 0.25, 0.0024, 0.2945], ["Se", "4b", 0.25, 0.1091, 0.7684], ["Se", "8c", 0.0042, 0.2023, 0.131], ["Cl", "4b", 0.25, 0.6071, 0.3149]], "relaxed_in": "r²SCAN+rVV10", "starting_structure": "a calculated one from the Alexandria database"}, "ground_state": {"method": "r²SCAN+rVV10", "program": "dft", "energy_above_hull_meV_per_atom": 39, "magnetic_order": "ferromagnetic", "kind_of_order_is_decided_in_this_method": false}, "notes_on_the_results": {"notes": ["The plasma frequency is 0.45 eV along a, 0.29 along c and 0.21 along b, with a root mean square of 0.33.", "The resistivity times λ is 274 × 10⁻¹⁶ Ω m² along a, 392 along c and 771 along b, with a harmonic mean of 400.", "The mean plasma frequency is 0.33 eV for the majority spin and 0.00 eV for the minority spin, which add in squares. In these sums the two spins have 0.19 and 0.00 states per eV and atom. With one relaxation time, the current's spin polarisation is 100%, in favour of the majority spin.", "In this method it has few carriers, whose number rests on a slight overlap of the bands, so these figures are only rough.", "The remaining notes are on the crystal's structure and ground state.", "The ground state's moments on protactinium are the spins alone, without the orbital moments that spin–orbit coupling brings. The real moments on protactinium, and their order, may be quite different, or they may vanish.", "The magnetic order is undecided, since the lowest states are too close to rank with confidence.", "Spin–orbit coupling takes the ground state's density of states at the Fermi level from 0.25 to 0.48 per eV per atom."]}, "run_times": {"this_property": ["r²SCAN+rVV10 single point with band energies, 5 runs (14 atoms, 256 k-points, spin-polarised): from 55 s (bands at 110 k-points) to 2.3 min (bands at 320 k-points) on 16 vCPUs, summing to 8.0 min.", "BoltzTraP2, band interpolation and Boltzmann transport, 3 runs (14 atoms, 17 bands): from 6 s (40 irreducible k-points) to 7 s (258 irreducible k-points) on 4 vCPUs (AMD EPYC), summing to 19 s.", "Together these used 2.2 vCPU-hours."]}}